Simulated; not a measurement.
{"case": "C in place of Ge at the interface of NiGe(001) on Ge(001)", "method": "The results below are calculated by density functional theory, and not measured. Each follows the name of its functional. The learned potential PET-MAD relaxed 308 starting structures. From its lowest and undistorted sites, r²SCAN in our DFT code (PAW, 500 eV, Gaussian smearing of 0.1 eV) relaxed 27 to 0.02 eV/Å on a shifted 3×2 k-mesh, and gave the listed sites' values on 5×4. The slab has a dipole correction. Its two ends are held, at the distance that PET-MAD's relaxation or else the clean cell gave, unless r²SCAN's stress across it was over 0.3 GPa and so reset that. HSE06, also in our DFT code, ran on the whole cell at r²SCAN's structures. Its value is its difference from r²SCAN on 2×2, added to r²SCAN's. Taking that on 2×2 with another shift instead moves the energies and shifts that are given by up to 0.04 eV. For 6 of HSE06's sites our DFT code warned that a state with a gap or unpaired electrons might lie lower, which wasn't pursued. Band edges are the bulk crystal's in the same functional, placed in the cell by the potential at its atoms. A site has spin only where a moment is given. Nothing has spin–orbit coupling.", "check_against_measurements": "This method failed its check against measurements: r²SCAN missed 14 segregation and partition energies at silicides and germanides by 0.46 eV (root mean square), against 0.28 eV for guessing zero, though nearly all of those rest on one study each and about half weren't at equilibrium. Its shifts at the lowest site missed 22 measured changes in the effective barrier, mostly at unknown densities of dopant, by 0.26 eV, against 0.29 eV for guessing no change, and had the right sign for only 11 of the 15 that were 0.1 eV or more. No measurement tested the segregation energy from the semiconductor's interior, which site is lowest, the barriers themselves, or any value in HSE06 or at the lower density.", "numerical_checks": "In 24 cases at contacts, r²SCAN single points in VASP came within 0.08 eV of our DFT code's for one segregation energy each and any shift, and a finer k-mesh moved those by up to 0.04 eV. A longer search found no lower site for that energy but for a form of Se in Si that only a dense sheet can take. A slab thinner by a fifth moved four dopants' energies at one contact by up to 0.07 eV from the semiconductor's interior and 0.13 eV from the metal's.", "limits": "This is one ordered interface at 0 K, with one dopant atom in each cell. It has no steps, dislocations, vacancies, clusters or second phases, which can dominate a real sample, and nothing tests whether so much of the dopant would dissolve.", "interface": "Calculated figures here are r²SCAN's, unless another method is named. NiGe (MnP type, space group Pnma, with a = 5.31, b = 3.45 and c = 5.80 Å before straining) is laid with its (001) face on Ge(001), and its [2 1 0] direction along the semiconductor's [0 1 0]. The semiconductor has r²SCAN's own lattice, and the contact is strained to fit it, by +1.7% along that direction and +3.8% across it, with a shear strain of 0.8%. That leaves it under a mean tension of 3.8 GPa, which a relaxed film lacks. That stress lowers a dopant's energy inside the contact by about 0.12 eV for each 5 Å³ that it adds, and does the opposite for one that shrinks the crystal. This orientation was picked because it fits a small cell, and needn't be the one in which a real film grows. The Ge ends in a plane of 5 Ge (a whole one has 6), with 1 bond between those atoms. The next plane has 1 Ni, and the one over it 1 Ge. At the interface, 1 Ni lies off the contact's own sites, and is counted with it. The bonds from the semiconductor to the contact, up to 1.2 times the sum of the covalent radii, are 7 Ge–Ni of 2.35 to 2.53 Å and 5 Ge–Ge of 2.43 to 2.80 Å. The slab has 30 Å of the semiconductor under 17 Å of the contact. The contact's far face is held on the strained crystal's sites, and is bare. Hydrogen closes every bond of the semiconductor's far face. In r²SCAN the Fermi level lies in or close to the valence band, so carriers bend the bands, by 0.06 eV between a depth of 8 Å and where the barrier is read. A test of whether the clean slab would keep a magnetic moment gave no result. The learned potential PET-MAD searched over where each crystal ends and how the two lie, with single atoms of Ni and Ge added or removed, and r²SCAN relaxed 10 of its lowest structures. The lowest of those was taken. Short anneals with that potential then found no lower arrangement of the same atoms. The search may have missed a lower structure, and kept only abrupt ones, so any mixing or further reaction of the two crystals is left out. The structure wasn't compared with a measured one.", "definitions": "The segregation energy is that of the cell with C on the lowest site found at the interface, less that with it on the lowest found in one side's interior, both in place of Ge. It is negative where the dopant prefers the interface, which reaches from about 3.7 Å under the boundary to 3.6 Å over it. The boundary is the height at which Ge, below, meets NiGe. The energies in sites count from that lowest site at the interface. Every cell is neutral and has one dopant, so in an interior too the dopants form a sheet. Its carriers can pass to the other side, 1 to 2 nm away, so that reference isn't a bulk crystal's at a set Fermi level. The shift is the doped cell's barrier for electrons less the clean cell's, from the electrostatic potential at the deep atoms of each side, so that it includes any band bending in the first 1 to 2 nm. The barrier for holes changes by as much the other way. A barrier lies between the Fermi level and a band edge of bulk Ge, and is negative where the Fermi level is in that band. C was also tried in place of Ni or as an interstitial, with DFT only where the potential put that near the lowest. Sites that replace different atoms are compared at the chemical potentials that the crystals Ge and NiGe set.", "warnings": ["HSE06 had a coarse k-mesh here, on which other contacts' shifts were up to about 0.1 eV off.", "In r²SCAN the fit leaves NiGe under a mean tension of 3.8 GPa, which can move a misfitting dopant's energy there by tenths of an eV from a relaxed film's.", "There is no value at a lower density, so how far the results are from a lone dopant's is untested.", "Some of these results are doubtful; see the notes after them."], "dopant_density_in_1e14_per_cm2": 1.03, "segregation_energy_eV": {"from the interior of Ge": {"r2SCAN": -0.69, "HSE06": -0.72}, "from the interior of NiGe": {"r2SCAN": -1.15, "HSE06": -1.62}}, "electron_barrier_shift_eV": {"r2SCAN": -0.06, "HSE06": -0.11}, "lowest_site_at_the_interface": {"relaxed_in": "r2SCAN", "place": "the first atomic layer of Ge", "sort": "in place of Ge", "height_over_the_boundary_A": -0.6, "neighbours": "4 Ge at 2.02 to 2.16 Å", "replaces_atom": 144}, "partition_energy_eV": {"inside NiGe less inside Ge": {"r2SCAN": 0.47, "HSE06": 0.9}}, "barriers_eV": {"r2SCAN": {"clean": {"for electrons": 0.38, "for holes": -0.03}, "doped": {"for electrons": 0.32, "for holes": 0.03}}, "HSE06": {"clean": {"for electrons": 0.73, "for holes": 0.01}, "doped": {"for electrons": 0.62, "for holes": 0.12}}}, "over_all_sorts_of_site_in_r2SCAN": {"lowest_sort": {"at the interface": "as an interstitial", "inside Ge": "in place of Ge", "inside NiGe": "in place of Ni"}, "segregation_energy_eV": {"from the interior of Ge": -1.21, "from the interior of NiGe": -1.61}, "electron_barrier_shift_eV": -0.05}, "sites": [{"relaxed_in": "r2SCAN", "place": "the interior of Ge", "sort": "in place of Ge", "height_over_the_boundary_A": -14.3, "neighbours": "4 Ge at 2.10 to 2.11 Å", "replaces_atom": 77, "counts_as_the_interface": false, "energy_eV": {"r2SCAN": 0.69, "HSE06": 0.72}}, {"relaxed_in": "r2SCAN", "place": "the seventh atomic layer of Ge", "sort": "in place of Ge", "height_over_the_boundary_A": -8.7, "neighbours": "4 Ge at 2.09 to 2.10 Å", "replaces_atom": 99, "counts_as_the_interface": false, "energy_eV": {"r2SCAN": 0.6}}, {"relaxed_in": "r2SCAN", "place": "the third atomic layer of Ge", "sort": "in place of Ge", "height_over_the_boundary_A": -3.1, "neighbours": "4 Ge at 2.05 to 2.11 Å", "replaces_atom": 136, "counts_as_the_interface": true, "energy_eV": {"r2SCAN": 0.15, "HSE06": 0.15}, "electron_barrier_shift_eV": {"r2SCAN": -0.03, "HSE06": -0.06}}, {"relaxed_in": "r2SCAN", "place": "the second atomic layer of Ge", "sort": "in place of Ge", "height_over_the_boundary_A": -1.9, "neighbours": "4 Ge at 2.04 to 2.05 Å", "replaces_atom": 137, "largest_move_of_another_atom_A": 0.8, "counts_as_the_interface": true, "energy_eV": {"r2SCAN": 0.03, "HSE06": 0.01}, "electron_barrier_shift_eV": {"r2SCAN": -0.02, "HSE06": -0.06}}, {"relaxed_in": "r2SCAN", "place": "the second atomic layer of Ge", "sort": "in place of Ge", "height_over_the_boundary_A": -1.7, "neighbours": "4 Ge at 2.05 to 2.09 Å", "replaces_atom": 125, "counts_as_the_interface": true, "energy_eV": {"r2SCAN": 0.05}, "electron_barrier_shift_eV": {"r2SCAN": -0.03}}, {"relaxed_in": "r2SCAN", "place": "the first atomic layer of Ge", "sort": "in place of Ge", "height_over_the_boundary_A": -0.6, "neighbours": "4 Ge at 2.02 to 2.16 Å", "replaces_atom": 144, "counts_as_the_interface": true, "energy_eV": {"r2SCAN": 0.0, "HSE06": 0.0}, "electron_barrier_shift_eV": {"r2SCAN": -0.06, "HSE06": -0.11}}, {"relaxed_in": "r2SCAN", "place": "the interface", "sort": "as an interstitial", "height_over_the_boundary_A": -0.6, "neighbours": "4 Ge at 2.01 to 2.05 Å", "largest_move_of_another_atom_A": 1.5, "counts_as_the_interface": true, "energy_eV": {"r2SCAN": -0.52, "HSE06": -0.6}, "electron_barrier_shift_eV": {"r2SCAN": -0.05, "HSE06": -0.12}}, {"relaxed_in": "r2SCAN", "place": "the first atomic layer of Ge", "sort": "in place of Ge", "height_over_the_boundary_A": -0.6, "neighbours": "4 Ge at 2.01 to 2.07 Å", "replaces_atom": 120, "moved_off_that_site_A": 0.5, "largest_move_of_another_atom_A": 0.7, "counts_as_the_interface": true, "energy_eV": {"r2SCAN": 0.1}, "electron_barrier_shift_eV": {"r2SCAN": -0.01}}, {"relaxed_in": "r2SCAN", "place": "the interior of NiGe", "sort": "in place of Ni", "height_over_the_boundary_A": 7.9, "neighbours": "3 Ge at 1.93 to 1.97 Å and 1 Ni at 1.94 Å", "replaces_atom": 218, "moved_off_that_site_A": 1.1, "counts_as_the_interface": false, "energy_eV": {"r2SCAN": 1.09}}, {"relaxed_in": "r2SCAN", "place": "the interior of NiGe", "sort": "in place of Ge", "height_over_the_boundary_A": 8.8, "neighbours": "6 Ni at 1.90 to 2.18 Å", "replaces_atom": 237, "largest_move_of_another_atom_A": 0.7, "counts_as_the_interface": false, "energy_eV": {"r2SCAN": 1.15, "HSE06": 1.62}}, {"relaxed_in": "r2SCAN", "place": "the interior of NiGe", "sort": "in place of Ge", "height_over_the_boundary_A": 8.8, "neighbours": "6 Ni at 1.89 to 2.25 Å", "replaces_atom": 221, "largest_move_of_another_atom_A": 0.7, "counts_as_the_interface": false, "energy_eV": {"r2SCAN": 1.17}}], "change_in_an_electrons_potential_energy": {"about": "In r²SCAN, with the dopant on that lowest site: the median over the other atoms in slices of 4 Å, against the deep atoms of Ge.", "height_over_the_boundary_A": [-29, -26, -21, -18, -14, -10, -6, -2, 2, 6, 10, 14, 17], "eV": [0.0, 0.0, 0.0, 0.0, -0.01, -0.02, -0.03, -0.06, 0.01, 0.05, 0.06, 0.06, 0.06]}, "structures": {"about": "Cartesian positions in Å, both relaxed in r²SCAN. The doped one has the lowest site at the interface, and began from PET-MAD's relaxed structure. Atoms count from 1.", "cell": [[4.013, 8.0261, 0.0], [-8.0261, 8.0261, 0.0], [0.0, 0.0, 61.3944]], "boundary_z": 37.74, "held_atoms": [1, 2, 8, 9, 15, 16, 22, 23, 29, 30, 36, 37, 43, 44, 45, 46, 47, 48, 49, 50, 51, 52, 53, 54, 198, 199, 200, 201, 214, 215, 216, 217, 230, 231, 232, 233, 246, 247, 248, 249, 262, 263, 264, 265], "clean": ["Ge -0.010 2.310 7.882", "Ge -2.016 13.998 9.213", "Ge -6.029 7.983 10.627", "Ge -0.009 12.046 12.042", "Ge -4.022 6.026 13.460", "Ge 1.998 10.033 14.879", "Ge -2.014 4.014 16.298", "Ge -0.009 6.323 7.883", "Ge -6.029 9.985 9.212", "Ge -6.029 11.995 10.627", "Ge -4.022 8.033 12.042", "Ge -4.022 10.040 13.460", "Ge -2.015 6.020 14.878", "Ge -2.014 8.026 16.297", "Ge -0.010 10.336 7.882", "Ge 1.997 5.971 9.213", "Ge 1.997 7.983 10.627", "Ge -4.022 12.046 12.042", "Ge -4.022 14.052 13.460", "Ge -2.015 10.033 14.879", "Ge -2.014 12.040 16.298", "Ge -4.023 6.323 7.883", "Ge 1.997 9.985 9.212", "Ge -2.016 3.969 10.627", "Ge 4.004 8.033 12.042", "Ge -0.009 2.014 13.460", "Ge -2.015 14.046 14.878", "Ge -6.028 8.026 16.297", "Ge -4.023 10.336 7.882", "Ge -2.016 5.972 9.213", "Ge -2.016 7.983 10.627", "Ge -0.009 4.020 12.042", "Ge -0.009 6.026 13.460", "Ge -6.028 10.033 14.879", "Ge 1.999 4.014 16.298", "Ge -4.023 14.349 7.883", "Ge -2.016 9.985 9.213", "Ge -2.016 11.995 10.627", "Ge -0.009 8.033 12.042", "Ge -0.009 10.040 13.460", "Ge 1.998 6.020 14.878", "Ge 1.999 8.026 16.297", "H -0.009 3.816 7.617", "H -0.009 1.657 6.500", "H -0.009 5.671 6.500", "H -0.009 7.829 7.618", "H -0.009 11.842 7.617", "H -0.010 9.683 6.500", "H -4.023 7.829 7.619", "H -4.023 5.671 6.500", "H -4.023 11.842 7.617", "H -4.022 9.683 6.500", "H -4.022 13.697 6.500", "H -4.022 15.855 7.619", "Ge 4.005 8.026 17.717", "Ge -0.008 2.006 19.136", "Ge -2.013 14.047 20.558", "Ge -6.026 8.028 21.979", "Ge -0.006 12.037 23.392", "Ge -4.023 6.017 24.809", "Ge 2.003 10.033 26.246", "Ge -2.017 4.018 27.666", "Ge 4.008 8.020 29.077", "Ge -0.008 4.014 17.718", "Ge -0.007 6.021 19.138", "Ge -6.027 10.032 20.555", "Ge 2.000 4.011 21.974", "Ge -4.019 8.030 23.399", "Ge -4.017 10.037 24.821", "Ge -2.018 6.011 26.226", "Ge -2.010 8.018 27.635", "Ge -0.011 4.024 29.090", "Ge -0.007 8.026 17.716", "Ge -0.007 10.032 19.135", "Ge 2.000 6.021 20.558", "Ge 2.001 8.027 21.979", "Ge -4.018 12.037 23.392", "Ge -4.019 14.041 24.811", "Ge -2.006 10.039 26.237", "Ge -2.008 12.048 27.661", "Ge -0.006 7.999 29.053", "Ge -0.008 12.040 17.718", "Ge -4.020 6.021 19.138", "Ge 1.999 10.032 20.556", "Ge -2.013 4.013 21.973", "Ge 4.007 8.028 23.401", "Ge -0.005 2.011 24.821", "Ge -2.014 14.047 26.232", "Ge -6.029 8.028 27.648", "Ge -0.009 12.045 29.094", "Ge -4.021 8.026 17.716", "Ge -4.020 10.032 19.136", "Ge -2.013 6.022 20.557", "Ge -2.012 8.028 21.979", "Ge -0.007 4.011 23.392", "Ge -0.006 6.014 24.814", "Ge -6.025 10.042 26.243", "Ge 2.004 4.020 27.674", "Ge -4.014 8.033 29.049", "Ge -4.021 12.040 17.718", "Ge -4.020 14.047 19.138", "Ge -2.013 10.031 20.554", "Ge -2.012 12.036 21.973", "Ge -0.005 8.026 23.400", "Ge -0.001 10.035 24.819", "Ge 2.002 6.010 26.231", "Ge 2.007 8.012 27.649", "Ge -4.007 12.050 29.091", "Ge -0.029 2.004 30.486", "Ge -5.980 6.053 31.944", "Ge -6.013 8.086 33.363", "Ge -0.015 12.008 34.835", "Ge -4.318 6.027 36.215", "Ge -1.775 1.861 37.879", "Ge -0.001 6.028 30.527", "Ge -6.032 10.030 31.873", "Ge -6.010 12.011 33.302", "Ge -4.066 8.114 34.875", "Ge -3.799 10.168 36.271", "Ge -2.203 6.168 37.468", "Ge -0.026 9.993 30.462", "Ge 2.022 6.033 31.941", "Ge 2.013 8.049 33.367", "Ge -3.920 12.004 34.624", "Ge -4.042 14.004 36.000", "Ge -1.210 8.295 38.191", "Ge -4.005 6.053 30.491", "Ge 1.957 10.012 31.889", "Ge -2.095 3.999 33.280", "Ge 0.011 0.078 34.796", "Ge 0.062 2.116 36.225", "Ge -2.339 13.780 37.760", "Ge -4.012 10.023 30.482", "Ge -2.023 6.055 31.944", "Ge -2.030 8.030 33.438", "Ge -0.078 3.945 34.606", "Ge -0.122 5.911 36.032", "Ge -5.926 10.801 37.437", "Ge -3.991 14.055 30.525", "Ge -2.008 9.978 31.908", "Ge -1.925 12.002 33.270", "Ge 0.029 8.058 34.825", "Ge 0.100 10.015 36.417", "Ge 1.967 5.280 37.155", "Ni 3.095 8.634 39.692", "Ni -2.247 2.904 40.124", "Ge -6.598 7.987 39.125", "Ge 0.147 2.423 40.828", "Ni -6.157 7.175 42.435", "Ni 0.615 1.540 43.161", "Ge 3.528 7.800 41.950", "Ge -1.731 2.178 43.676", "Ni -3.094 5.468 39.695", "Ni -4.514 8.011 40.343", "Ge -0.934 4.591 39.093", "Ge -2.271 7.292 40.908", "Ni -0.583 3.901 42.495", "Ni -1.793 6.332 43.163", "Ge -2.844 4.540 41.877", "Ge -4.094 7.042 43.650", "Ni -5.825 10.209 39.711", "Ni 1.047 4.676 40.367", "Ge -3.565 9.885 39.184", "Ge -4.652 12.094 40.720", "Ni -2.970 8.851 42.465", "Ni -4.157 11.220 43.079", "Ge -5.332 9.458 41.956", "Ge 1.522 3.786 43.652", "Ni -0.166 7.017 39.842", "Ni -1.299 9.533 40.287", "Ge 2.096 6.549 39.221", "Ge 0.980 8.781 40.874", "Ni 2.642 5.521 42.463", "Ni 1.432 7.948 43.144", "Ge 0.300 6.140 42.010", "Ge -0.908 8.626 43.668", "Ni -2.519 12.136 39.567", "Ni -3.809 14.332 40.331", "Ge -0.286 11.487 39.075", "Ge -5.300 5.755 40.758", "Ni 0.206 10.371 42.417", "Ni -0.932 12.802 43.074", "Ge -2.099 11.117 41.816", "Ge -3.275 13.448 43.619", "Ni -1.884 10.416 37.726", "Ni 3.061 8.699 45.282", "Ni -2.165 3.082 45.933", "Ge -6.627 8.052 44.729", "Ge 0.183 2.424 46.475", "Ni -6.181 7.171 48.081", "Ni 3.070 8.724 50.904", "Ni -2.142 3.105 51.550", "Ni 0.638 1.543 48.737", "Ge -6.627 8.059 50.345", "Ge 3.517 7.818 47.536", "Ge -1.704 2.207 49.292", "Ge 0.184 2.464 52.121", "Ni -6.194 7.193 53.686", "Ni 0.628 1.575 54.348", "Ge 3.508 7.854 53.140", "Ge -1.709 2.236 54.894", "Ni -3.357 5.512 45.270", "Ni -4.542 7.932 45.917", "Ge -1.025 4.827 44.752", "Ge -2.215 7.261 46.469", "Ni -0.576 3.951 48.074", "Ni -3.350 5.516 50.901", "Ni -4.549 7.921 51.549", "Ni -1.767 6.363 48.730", "Ge -1.012 4.848 50.339", "Ge -2.912 4.620 47.529", "Ge -4.103 7.032 49.290", "Ge -2.223 7.279 52.121", "Ni -0.576 3.983 53.686", "Ni -1.780 6.391 54.348", "Ge -2.913 4.644 53.140", "Ge -4.117 7.052 54.894", "Ni -5.758 10.323 45.279", "Ni 1.064 4.686 45.925", "Ge -3.416 9.699 44.712", "Ge -4.613 12.070 46.474", "Ni -2.968 8.778 48.080", "Ni -5.760 10.331 50.900", "Ni 1.063 4.710 51.545", "Ni -4.176 11.183 48.739", "Ge -3.416 9.666 50.344", "Ge -5.306 9.434 47.540", "Ge 1.505 3.814 49.286", "Ge -4.633 12.093 52.121", "Ni -2.984 8.799 53.686", "Ni -4.188 11.206 54.348", "Ge -5.321 9.460 53.140", "Ge 1.501 3.841 54.894", "Ni -0.138 7.110 45.266", "Ni -1.343 9.529 45.934", "Ge 2.203 6.430 44.733", "Ge 0.986 8.853 46.480", "Ni 2.644 5.560 48.079", "Ni -0.140 7.118 50.902", "Ni -1.339 9.524 51.554", "Ni 1.440 7.960 48.741", "Ge 2.201 6.451 50.345", "Ge 0.308 6.215 47.530", "Ge -0.897 8.635 49.294", "Ge 0.986 8.884 52.121", "Ni 2.635 5.588 53.686", "Ni 1.431 7.996 54.348", "Ge 0.297 6.249 53.140", "Ge -0.906 8.657 54.894", "Ni -2.541 11.950 45.259", "Ni -3.741 14.330 45.918", "Ge -0.218 11.276 44.697", "Ge -5.419 5.657 46.475", "Ni 0.235 10.379 48.083", "Ni -2.546 11.936 50.901", "Ni -3.749 14.340 51.548", "Ni -0.966 12.791 48.741", "Ge -0.207 11.271 50.343", "Ge -2.100 11.050 47.533", "Ge -3.305 13.451 49.292", "Ge -5.433 5.674 52.121", "Ni 0.227 10.404 53.686", "Ni -0.977 12.812 54.348", "Ge -2.110 11.065 53.140", "Ge -3.314 13.473 54.894"], "doped": ["Ge -0.010 2.310 8.074", "Ge -2.016 13.998 9.405", "Ge -6.024 7.985 10.819", "Ge -0.003 12.054 12.233", "Ge -4.012 6.036 13.651", "Ge 2.009 10.048 15.069", "Ge -2.000 4.030 16.489", "Ge -0.009 6.323 8.075", "Ge -6.029 9.985 9.404", "Ge -6.024 11.997 10.818", "Ge -4.016 8.041 12.234", "Ge -4.012 10.049 13.651", "Ge -2.004 6.034 15.069", "Ge -2.000 8.042 16.487", "Ge -0.010 10.336 8.074", "Ge 1.997 5.972 9.405", "Ge 2.002 7.985 10.819", "Ge -4.016 12.054 12.233", "Ge -4.012 14.062 13.651", "Ge -2.004 10.048 15.069", "Ge -2.000 12.056 16.488", "Ge -4.023 6.323 8.075", "Ge 1.997 9.985 9.404", "Ge -2.011 3.971 10.818", "Ge 4.010 8.041 12.234", "Ge 0.001 2.023 13.651", "Ge -2.004 14.060 15.069", "Ge -6.013 8.042 16.487", "Ge -4.023 10.336 8.074", "Ge -2.016 5.972 9.405", "Ge -2.011 7.985 10.819", "Ge -0.003 4.028 12.233", "Ge 0.001 6.036 13.651", "Ge -6.017 10.048 15.069", "Ge 2.013 4.029 16.489", "Ge -4.023 14.349 8.075", "Ge -2.016 9.985 9.404", "Ge -2.011 11.997 10.818", "Ge -0.003 8.041 12.233", "Ge 0.001 10.049 13.651", "Ge 2.009 6.034 15.069", "Ge 2.013 8.042 16.487", "H -0.009 3.816 7.809", "H -0.009 1.657 6.692", "H -0.009 5.671 6.692", "H -0.009 7.829 7.810", "H -0.009 11.842 7.809", "H -0.010 9.683 6.692", "H -4.023 7.829 7.810", "H -4.023 5.671 6.692", "H -4.023 11.842 7.809", "H -4.022 9.683 6.692", "H -4.022 13.697 6.692", "H -4.022 15.855 7.811", "Ge 4.021 8.047 17.906", "Ge 0.011 2.028 19.326", "Ge -1.993 14.075 20.746", "Ge -6.003 8.057 22.168", "Ge 0.019 12.073 23.579", "Ge -3.995 6.051 25.003", "Ge 2.031 10.077 26.430", "Ge -1.986 4.055 27.861", "Ge 4.038 8.067 29.245", "Ge 0.008 4.035 17.908", "Ge 0.012 6.044 19.326", "Ge -6.006 10.059 20.744", "Ge 2.024 4.041 22.161", "Ge -3.995 8.062 23.590", "Ge -3.990 10.075 25.005", "Ge -1.986 6.047 26.418", "Ge -1.974 8.065 27.814", "Ge 0.028 4.075 29.280", "Ge 0.008 8.047 17.905", "Ge 0.011 10.054 19.325", "Ge 2.020 6.049 20.746", "Ge 2.024 8.055 22.168", "Ge -3.994 12.074 23.579", "Ge -3.991 14.079 25.002", "Ge -1.977 10.082 26.419", "Ge -1.978 12.083 27.853", "Ge 0.023 8.063 29.241", "Ge 0.008 12.061 17.908", "Ge -4.001 6.044 19.326", "Ge 2.018 10.059 20.745", "Ge -1.990 4.043 22.160", "Ge 4.031 8.062 23.589", "Ge 0.022 2.049 25.006", "Ge -1.986 14.085 26.425", "Ge -5.994 8.077 27.831", "Ge 0.019 12.089 29.288", "Ge -4.005 8.047 17.905", "Ge -4.001 10.054 19.326", "Ge -1.993 6.050 20.745", "Ge -1.989 8.056 22.170", "Ge 0.017 4.045 23.577", "Ge 0.022 6.044 25.003", "Ge -5.997 10.086 26.425", "Ge 2.040 4.059 27.865", "Ge -3.973 8.081 29.225", "Ge -4.005 12.061 17.908", "Ge -4.001 14.070 19.326", "Ge -1.993 10.058 20.745", "Ge -1.989 12.067 22.161", "Ge 0.020 8.058 23.591", "Ge 0.027 10.073 25.003", "Ge 2.032 6.049 26.421", "Ge 2.032 8.057 27.830", "Ge -3.972 12.074 29.292", "Ge 0.012 2.046 30.660", "Ge -5.947 6.107 32.110", "Ge -5.998 8.079 33.602", "Ge 0.027 12.116 35.025", "Ge -4.274 6.077 36.539", "Ge -1.749 1.936 37.936", "Ge 0.027 6.093 30.707", "Ge -6.000 10.013 32.058", "Ge -5.972 12.041 33.389", "Ge -4.058 8.165 35.132", "Ge -3.840 10.313 36.415", "Ge -1.893 6.159 37.498", "Ge 0.004 10.049 30.673", "Ge 2.065 6.099 32.094", "Ge 2.090 8.128 33.518", "Ge -3.935 12.093 34.745", "Ge -4.301 13.968 36.247", "Ge -1.159 8.383 38.215", "Ge -3.969 6.110 30.667", "Ge 2.010 10.097 32.070", "Ge -2.055 4.096 33.467", "Ge 0.015 0.093 35.051", "Ge 0.148 2.234 36.375", "Ge -2.489 13.764 37.928", "Ge -3.961 10.042 30.696", "Ge -1.997 6.135 32.125", "Ge -1.991 8.056 33.695", "Ge 0.005 4.000 34.719", "Ge 0.341 5.890 36.192", "Ge -5.929 11.294 37.573", "Ge -3.953 14.105 30.687", "Ge -1.962 10.021 32.156", "Ge -1.891 12.094 33.467", "Ge 0.146 8.074 34.997", "Ge 0.149 10.079 36.502", "C 2.031 5.397 37.206", "Ni 3.005 8.531 39.639", "Ni -2.255 2.883 40.197", "Ge -6.668 8.098 39.117", "Ge 0.123 2.319 40.839", "Ni -6.177 7.170 42.425", "Ni 0.581 1.491 43.148", "Ge 3.514 7.737 41.891", "Ge -1.749 2.144 43.666", "Ni -3.089 5.492 39.665", "Ni -4.566 8.035 40.319", "Ge -0.927 4.495 39.120", "Ge -2.288 7.312 40.882", "Ni -0.618 3.858 42.457", "Ni -1.807 6.328 43.136", "Ge -2.868 4.542 41.875", "Ge -4.109 7.045 43.654", "Ni -5.822 10.305 39.727", "Ni 1.039 4.620 40.351", "Ge -3.560 9.888 39.226", "Ge -4.656 12.113 40.761", "Ni -2.976 8.841 42.466", "Ni -4.185 11.207 43.107", "Ge -5.350 9.451 41.967", "Ge 1.479 3.760 43.647", "Ni -0.187 6.930 39.740", "Ni -1.311 9.550 40.318", "Ge 2.059 6.356 38.996", "Ge 0.932 8.725 40.844", "Ni 2.616 5.509 42.481", "Ni 1.414 7.909 43.108", "Ge 0.275 6.106 41.963", "Ge -0.911 8.607 43.662", "Ni -2.530 12.101 39.659", "Ni -3.819 14.306 40.194", "Ge -0.288 11.506 39.152", "Ge -5.287 5.766 40.765", "Ni 0.205 10.342 42.405", "Ni -0.938 12.807 43.081", "Ge -2.114 11.106 41.875", "Ge -3.293 13.443 43.629", "Ni -1.872 10.466 37.788", "Ni 3.044 8.677 45.275", "Ni -2.175 3.068 45.925", "Ge -6.644 8.032 44.730", "Ge 0.164 2.410 46.473", "Ni -6.189 7.161 48.079", "Ni 3.065 8.717 50.903", "Ni -2.146 3.100 51.550", "Ni 0.628 1.533 48.735", "Ge -6.632 8.053 50.345", "Ge 3.506 7.807 47.538", "Ge -1.713 2.198 49.292", "Ge 0.179 2.460 52.121", "Ni -6.194 7.193 53.686", "Ni 0.628 1.575 54.348", "Ge 3.508 7.854 53.140", "Ge -1.709 2.236 54.894", "Ni -3.365 5.504 45.262", "Ni -4.558 7.918 45.917", "Ge -1.043 4.811 44.725", "Ge -2.225 7.248 46.469", "Ni -0.585 3.940 48.073", "Ni -3.355 5.510 50.902", "Ni -4.553 7.918 51.548", "Ni -1.777 6.353 48.730", "Ge -1.016 4.841 50.339", "Ge -2.918 4.609 47.522", "Ge -4.111 7.023 49.290", "Ge -2.228 7.275 52.121", "Ni -0.576 3.983 53.686", "Ni -1.780 6.391 54.348", "Ge -2.913 4.644 53.140", "Ge -4.117 7.052 54.894", "Ni -5.779 10.307 45.277", "Ni 1.042 4.670 45.915", "Ge -3.428 9.686 44.722", "Ge -4.633 12.057 46.466", "Ni -2.977 8.769 48.076", "Ni -5.765 10.326 50.900", "Ni 1.059 4.704 51.546", "Ni -4.185 11.172 48.731", "Ge -3.422 9.662 50.341", "Ge -5.319 9.423 47.538", "Ge 1.495 3.805 49.286", "Ge -4.636 12.090 52.121", "Ni -2.984 8.799 53.686", "Ni -4.188 11.206 54.348", "Ge -5.321 9.460 53.140", "Ge 1.501 3.841 54.894", "Ni -0.151 7.092 45.264", "Ni -1.350 9.519 45.926", "Ge 2.183 6.416 44.731", "Ge 0.975 8.837 46.480", "Ni 2.634 5.547 48.078", "Ni -0.145 7.112 50.901", "Ni -1.345 9.521 51.552", "Ni 1.428 7.949 48.741", "Ge 2.196 6.443 50.346", "Ge 0.297 6.202 47.527", "Ge -0.907 8.626 49.293", "Ge 0.980 8.880 52.122", "Ni 2.635 5.588 53.686", "Ni 1.431 7.996 54.348", "Ge 0.297 6.249 53.140", "Ge -0.906 8.657 54.894", "Ni -2.548 11.941 45.263", "Ni -3.759 14.314 45.922", "Ge -0.223 11.264 44.688", "Ge -5.427 5.646 46.475", "Ni 0.227 10.369 48.080", "Ni -2.549 11.931 50.900", "Ni -3.753 14.336 51.548", "Ni -0.972 12.782 48.739", "Ge -0.210 11.263 50.342", "Ge -2.106 11.039 47.532", "Ge -3.313 13.441 49.290", "Ge -5.438 5.671 52.122", "Ni 0.227 10.404 53.686", "Ni -0.977 12.812 54.348", "Ge -2.110 11.065 53.140", "Ge -3.314 13.473 54.894"]}, "notes_on_the_results": {"warnings": ["At the interface r²SCAN puts C 0.52 eV lower as an interstitial, so the main values aren't those of its lowest site.", "In r²SCAN the Fermi level of the clean and doped cells lies at or past a band edge of Ge. Carriers then limit the shift, which depends on the method's gap and the slab's thickness.", "In HSE06 the Fermi level of the clean cell lies at or past a band edge of Ge. Carriers then limit the shift, which depends on the method's gap and the slab's thickness."]}, "run_times": ["r²SCAN relaxation in our DFT code, 35 runs (265 to 266 atoms): 456 to 1,605 s each on 32 vCPUs (AMD EPYC).", "search of the dopant's sites with the learned potential PET-MAD (265 atoms): 1,345 s on 16 vCPUs (AMD EPYC).", "r²SCAN single point in our DFT code, 16 runs (2 to 266 atoms): 5 to 688 s each on 16 vCPUs (AMD EPYC).", "r²SCAN single point in our DFT code, 12 runs (265 to 266 atoms): 443 to 725 s each on 32 vCPUs (AMD EPYC).", "run in our DFT code that needed a larger machine, 3 runs (265 atoms): 922 to 986 s each on 32 vCPUs (AMD EPYC).", "r²SCAN single point in our DFT code, 3 runs (265 atoms): 611 to 892 s each on 60 vCPUs (AMD EPYC, Intel Xeon).", "HSE06 single point in our DFT code, 14 runs (265 to 266 atoms): 561 to 1,995 s each on 60 vCPUs (AMD EPYC, Intel Xeon).", "HSE06 single point in our DFT code (2 atoms): 7 s on 16 vCPUs (AMD EPYC).", "r²SCAN band edges of a bulk crystal in our DFT code, 2 runs (2 atoms): 6 to 7 s each on 16 vCPUs (AMD EPYC).", "HSE06 band edges of a bulk crystal in our DFT code (2 atoms): 9 s on 16 vCPUs (AMD EPYC)."]}